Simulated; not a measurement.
{"material": "amorphous Zn₄₆Ga₃₂Sn₂₂ oxide", "nominal_atomic_percent": {"Ga": 13.45, "O": 57.98, "Sn": 9.24, "Zn": 19.33}, "how_its_cells_were_made": "The learned potential PET-MAD-S 1.6 cooled 6 melts of about 101 atoms (starting temperature 3400 to 3500 K) at 74 to 78 K/ps, with its pressure corrected to DFT's, to 45% of their starting temperature, and then to 300 K in a few ps. VASP, in r²SCAN+rVV10 without spin, then relaxed each glass's atoms and volume at 0 K. Springs kept the hot anions from pairing. So fast a quench leaves more disorder than a real glass has, and the composition may really crystallise or unmix.", "cell": "Number 1 of 6. One cell's values scatter about the glass's.", "atoms_in_the_cell": {"Ga": 14, "O": 58, "Sn": 9, "Zn": 19}, "structure": {"method": "A learned potential's quench, last relaxed in r²SCAN+rVV10 by our DFT code.", "cubic_cell_side_angstrom": 10.669, "positions_angstrom": {"Ga": [[1.25, 7.27, 1.97], [5.93, 2.12, 5.01], [4.49, 0.87, 2.8], [3.81, 7.23, 10.14], [0.55, 4.62, 0.19], [6.83, 10.48, 7.57], [0.72, 3.43, 3.35], [2.49, 9.92, 8.11], [3.34, 4.35, 9.34], [5.4, 8.2, 2.23], [8.16, 0.09, 10.55], [2.48, 2.41, 0.96], [1.26, 10.48, 3.06], [6.04, 5.53, 4.52]], "O": [[4.28, 4.89, 4.21], [0.99, 10.55, 9.07], [2.0, 6.24, 3.35], [9.9, 7.48, 2.52], [1.8, 3.12, 4.86], [4.19, 1.74, 0.79], [4.45, 4.5, 0.45], [4.85, 10.08, 1.72], [4.34, 2.84, 5.81], [0.47, 6.41, 0.49], [0.16, 1.59, 3.5], [2.7, 6.05, 9.16], [2.55, 0.62, 6.7], [6.97, 8.71, 3.19], [3.46, 6.39, 6.23], [2.29, 3.75, 2.24], [1.92, 3.5, 10.24], [6.46, 0.98, 10.45], [7.36, 3.64, 9.26], [3.1, 6.9, 1.16], [2.64, 3.52, 7.66], [7.32, 3.37, 1.23], [9.55, 1.42, 10.22], [8.39, 10.62, 8.56], [1.86, 9.08, 4.57], [8.1, 7.03, 8.29], [6.05, 9.47, 8.92], [5.52, 6.24, 2.46], [9.7, 7.38, 5.57], [6.07, 1.43, 7.08], [4.84, 3.25, 8.85], [10.42, 2.45, 7.23], [5.33, 0.29, 4.56], [1.1, 5.33, 6.51], [3.78, 0.54, 8.92], [7.85, 1.88, 4.48], [1.47, 8.56, 7.27], [6.29, 7.02, 5.65], [8.29, 8.89, 0.11], [10.15, 9.84, 3.9], [5.4, 8.14, 0.38], [10.07, 4.45, 9.39], [5.26, 6.76, 8.92], [10.12, 4.42, 4.2], [1.42, 0.94, 1.19], [4.4, 8.36, 3.79], [8.53, 0.42, 1.77], [4.54, 9.16, 6.49], [6.72, 3.97, 5.72], [7.79, 6.2, 0.18], [1.29, 9.1, 1.77], [3.15, 9.01, 9.79], [2.84, 0.65, 3.55], [10.36, 0.08, 6.35], [5.58, 2.35, 3.1], [7.68, 5.35, 3.65], [7.48, 9.49, 6.16], [10.35, 3.53, 1.43]], "Sn": [[3.66, 5.32, 2.28], [10.13, 0.84, 8.31], [5.76, 2.95, 10.67], [6.89, 7.74, 9.73], [4.84, 10.3, 10.4], [2.9, 4.46, 5.76], [5.94, 9.04, 4.93], [3.98, 1.9, 7.5], [0.22, 8.93, 5.66]], "Zn": [[3.39, 10.28, 5.17], [0.46, 4.12, 7.77], [8.43, 3.75, 4.65], [8.04, 7.55, 6.47], [7.14, 5.32, 1.79], [1.88, 6.73, 7.53], [9.58, 6.23, 3.94], [9.38, 7.23, 0.68], [1.56, 9.95, 0.12], [8.38, 5.34, 9.08], [4.88, 7.33, 7.15], [10.22, 1.5, 1.52], [1.06, 1.72, 5.89], [8.77, 9.16, 2.67], [7.36, 1.79, 2.51], [9.35, 0.77, 4.65], [6.62, 3.41, 7.54], [8.85, 3.21, 10.57], [2.95, 7.41, 4.61]]}}, "density": {"method": "The volume that VASP's r²SCAN+rVV10 gave after the learned potential's quench.", "known_error": "It was 4% from the measured density (root mean square) in 45 oxide glasses and dense films.", "g_per_cm3": 5.76}, "thermal_conductivity": {"method": "Calculated by the harmonic theory of Allen and Feldman, in r²SCAN+rVV10 without spin, by our plane-wave PAW DFT code. That relaxed the cell's atoms again at its volume, to 0.003 eV/Å, and found its force constants by perturbation theory, at 500 eV and Γ. They were interpolated to 4×4×4 wavevectors, with the long-ranged forces of the Born charges. A mode's diffusivity sums its couplings to the others by the heat flux, and we gave that sum's delta function a Gaussian's standard deviation of 1 meV, which is four spacings of the lower half of the modes. The modes have Bose–Einstein statistics, and the structure is frozen at every temperature. Anharmonicity, the long free paths of sound waves, any electrons' heat and a film's interfaces are left out.", "known_error": "It usually reads low, and it failed its check on films. For about 55 bulk oxide glasses at room temperature, it gave a median 0.8 of the measured value, and 0.65 to 1.1 for eight in ten. About a quarter of those were measured as diffusivities, which we multiplied by our own heat capacities. For 19 oxide and nitride films the median was 0.8 too, but that range was 0.5 to 1.6, and it predicted the changes between one laboratory's films no better than assuming none. In–Zn and In–Ga–Zn oxides read 0.45 to 0.75, and no oxide of Hf or Zr could be checked. Other temperatures are nearly unchecked, and the cold values can be much lower still, as Si₃N₄'s was at 100 K.", "at_300_k_w_per_m_k": 0.8, "along_x_y_and_z_at_300_k_w_per_m_k": [0.782, 0.805, 0.812], "by_temperature_w_per_m_k": {"100 K": 0.441, "150 K": 0.586, "200 K": 0.685, "250 K": 0.753, "300 K": 0.8, "400 K": 0.856, "500 K": 0.887, "600 K": 0.905}}, "dielectric_response": {"method": "Perturbation theory in r²SCAN+rVV10 by our DFT code, on a shifted 2×2×2 mesh, with the ions' part from the harmonic modes at Γ. One soft mode can dominate that part in a cell.", "known_error": "These weren't themselves checked against measurements. In 356 oxide cells both constants were a median 2% above those of a method in VASP, whose static constant erred by about 25% against measured oxides. That one was 1.6 to 1.8 times too high for five of nine films with much La or Zr, and only 0.4 to 0.6 of the four highest measured constants, those of Nb₂O₅, SrTa₂O₆, LaLuO₃ and a bismuth borate.", "electronic_dielectric_constant": 4.01, "static_dielectric_constant": 12.5, "mean_born_charges_e": {"Ga": 3.04, "O": -2.03, "Sn": 3.92, "Zn": 2.1}}, "run_times": ["r²SCAN+rVV10 relaxation, perturbation theory with a field and Allen–Feldman sums in our DFT code (100 atoms): 643 s on 16 vCPUs (AMD EPYC)."]}